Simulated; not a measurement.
{"formula": "Ag2BeSnSe4", "space_group": "I-4", "property": "pair of antisites", "of": {"defect": "Be and Sn on each other's sites", "charge": 0}, "method": {"name": "r²SCAN+rVV10 supercell, relaxed in a fixed cell", "program": "dft", "known_error": "It wasn't checked against measurement; in our tests larger cells changed it by up to 0.52 eV, and may change it by more where the two atoms aren't neighbours or leave their sites."}, "notes": ["Two nearby atoms of unlike elements, from among Ag, Be and Sn, were exchanged in a supercell of 64 atoms that repeats every 11.9 Å, and all atoms were relaxed in the fixed cell.", "Only the neutral defect was calculated, though in a crystal with a gap a charged one may cost less.", "An element's sites are numbered in the order in which the structure lists them.", "The values leave out spin–orbit coupling.", "The remaining notes are on the crystal's structure and ground state.", "r²SCAN+rVV10 puts Cu's and Ag's filled d levels too high, so such a compound's gap is typically 0.6 to 1.1 eV too narrow, and can close."], "structure": {"cell": {"a": 5.965, "c": 10.844}, "sites": [["Ag", "2a", 0, 0, 0], ["Ag", "2c", 0, 0.5, 0.25], ["Be", "2b", 0, 0, 0.5], ["Sn", "2d", 0, 0.5, 0.75], ["Se", "8g", 0.2159, 0.227, 0.6127]], "relaxed_in": "r²SCAN+rVV10", "starting_structure": "a calculated one from the Alexandria database"}, "values": {"energy_to_exchange_two_nearby_atoms_eV": 0.85}, "ground_state": {"method": "r²SCAN+rVV10", "program": "dft", "energy_above_hull_meV_per_atom": 15, "magnetic_order": "none"}, "notes_on_the_results": {"notes": ["The cheapest pair is Be–Sn (4.03 Å), whose exchange takes 0.85 eV.", "The mean distance to the atoms that were nearest to each site goes from 2.23 to 2.56 Å with Sn on Be's site (4 Se) and from 2.56 to 2.24 Å with Be on Sn's site (4 Se). The distances that shorten by 0.4 Å or more, to under 3.6 Å, are 1 Ag–Ag from 4.03 to 3.17 Å and 1 Se–Se from 4.18 to 3.45 Å.", "The crystal's gap in r²SCAN+rVV10 is 0.87 eV, and the swap leaves no level deep in it, and no free electrons or holes.", "A learned potential (PET-OMat) gave DFT its first guesses, and found no other low minimum by pushing the atoms around this pair, leaving aside any in which it goes back. Also relaxed: Ag2–Be (4.03 Å), 0.22 eV higher; Ag1–Be (4.22 Å), 0.22 eV higher. Further pairs were relaxed only with that potential, which puts Ag2–Sn (4.22 Å) and Ag1–Sn (4.03 Å) higher, though it can misrank them."]}, "run_times": {"this_property": ["The learned potential PET-OMat, relaxations of a supercell with an antisite pair (64 atoms, 5 defect positions): 51 s on 16 vCPUs (AMD EPYC).", "r²SCAN+rVV10 relaxation in a fixed cell, 4 runs (64 atoms, 2×2×2 k-mesh): from 69 s (6 steps) to 2.4 min (10 steps) on 16 vCPUs (AMD EPYC), summing to 6.2 min.", "r²SCAN+rVV10 single point, 7 runs (64 atoms): from 70 s (2×2×2 k-mesh, spin-polarised) to 2.2 min (32 k-points) on 16 vCPUs (AMD EPYC), summing to 10 min.", "r²SCAN+rVV10 single point (8 atoms, 4×4×4 k-mesh): 8 s on 4 vCPUs (Intel Xeon).", "Together these used 4.6 vCPU-hours.", "Its runs, timed or not, include those on the perfect crystal."]}}